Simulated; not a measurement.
{"reaction": "Sn(NMe2)2(OiPr)2 → Sn(NMe2)2(OiPr) + OiPr", "what": "Loss of OiPr from bis(dimethylamido)diisopropoxotin as a radical, in the gas", "ligands": {"NMe2": "dimethylamido", "OiPr": "isopropoxo"}, "about": "Each species is calculated as one uncharged molecule in vacuum, in its lowest form found, whatever its form in a real solid, liquid or vapour. Molecules are chosen to fill series, and some have never been made.", "series": ["Loss of OiPr from M(NMe2)2(OiPr)2 as a radical, in the gas", "Loss of X from Sn(NMe2)2X2 as a radical, in the gas", "Loss of OiPr from Sn(OiPr)ₙ(NMe2)₄₋ₙ as a radical, in the gas"], "method": {"program": "The DFT code, in Gaussian basis sets, with all electrons and scalar relativity (X2C).", "structures": "Shapes, conformers and spins were searched with the learned potential OrbMol-v2. The lowest few of each spin were then relaxed in PBE0-D3(BJ), which also gave the harmonic vibrations. That used x2c-TZVPPall on C and H, and the energies' basis on other atoms.", "energies": "Single points on those structures, each with a search for lower electronic states, in x2c-TZVPPall (quadruple zeta from K on) with added diffuse functions, and with no counterpoise correction. Open shells are unrestricted, and so is a singlet where that lowers it. Each species has the spin that is lowest in ωB97M-V, which is the main method. ωB97M(2) is a double hybrid.", "CCSD(T)": "On restricted Hartree–Fock orbitals, in x2c-TZVPPall, plus MP2's change on going to x2c-QZVPPall with added diffuse functions. Hf to Hg instead have cc-pwCVTZ-PP and cc-pwCVQZ-PP, with core potentials. The valence is correlated, with any shells just under it, and the rest is frozen. It isn't extrapolated to a complete basis.", "thermal_terms": "An ideal gas at 1 bar, of rigid rotors with PBE0-D3(BJ)'s unscaled harmonic vibrations. The entropy of modes under about 100 cm⁻¹ is damped by Grimme's formula. Only one conformer counts, so entropies and free energies of floppy molecules are rough. All the methods share these terms, and the spin–orbit shift.", "charges_and_bond_orders": "Intrinsic charges and spin populations come from the DFT code's own form of intrinsic atomic orbitals, and bond orders are Wiberg–Mayer indices in similar orbitals.", "spin_orbit_coupling": "Its shift is that of self-consistent two-component PBE0, in a triple-zeta basis with spin–orbit core potentials on heavy atoms. A light degenerate radical has its first-order lowering instead, and a free F, Cl or Br atom has its hydride's shift plus that lowering (an atom's from the DFT code's built-in PBE atom)."}, "check_against_measurements": "This reaction counts as unchecked, as the check had too few cases like it. On 36 measured main-group bond enthalpies (nearly all to H, halogens or alkyls, and none of them to Ga or In), ωB97M-V is off by a mean of 10 kJ/mol (3.1%), and passes the marks that were set beforehand.", "check_of_the_search": "Of 139 random reactions that were searched again, with 2.5 times the effort and other random starts, 0 of 263 species and 2 of 32 saddles came out over 4 kJ/mol lower. The largest fall in a barrier was 41 kJ/mol (13%). The reaction enthalpies moved by a mean of 0.1 kJ/mol (0.04%). That leaves out 1 whose repeat hadn't ended.", "products_less_reactants": {"enthalpy_at_298_K_kJ_per_mol": {"ωB97M-V": 321.0, "PBE0-D3(BJ)": 291.8, "r²SCAN-D4": 271.8, "ωB97M(2)": 327.1, "CCSD(T)": 328.8}, "agreement": "The 5 values agree on its sign. They span 57 kJ/mol, or 18% of ωB97M-V's.", "its_parts_kJ_per_mol": {"ωB97M-V electronic energy": 333.9, "spin–orbit shift": -0.2, "PBE0-D3(BJ) zero-point energy": -13.3, "heating to 298 K": 0.6}, "PBE0-D3(BJ)_entropy_at_298_K_J_per_mol_K": 200, "ωB97M-V_Gibbs_energy_at_1_bar_kJ_per_mol": {"298 K": 261, "500 K": 218, "700 K": 175}, "D3(BJ)_dispersion's_part_of_PBE0's_value_kJ_per_mol": 21.4}, "the_broken_bond_in_PBE0-D3(BJ)": {"ligand": "OiPr", "distances_Å": {"Sn–O": 1.972}, "bond_order": 0.69, "relaxed_force_constant_N_per_m": 290, "ligand's_intrinsic_charge_e": -0.46, "ligand's_Bader_charge_e": -0.63, "electronic_energy_to_part_the_unrelaxed_fragments_kJ_per_mol": 330, "their_relaxation_afterwards_kJ_per_mol": {"the rest": -22, "the ligand": -5}}, "ceilings_on_the_rate": {"method": "A rough ceiling, as no path was searched: the equilibrium constant, times the rate at which the two products would rejoin if every collision of hard spheres 5 Å across did so, and at most kT/h. A barrier to rejoining, a change of spin or the need to line up makes the real rate lower, perhaps by powers of ten. It's the forward rate alone, in the high-pressure limit, so a small molecule at a reactor's pressure can be far slower, and a surface far faster. The rates aren't checked against measurements, and an error of 10 kJ/mol changes one 8-fold at 300 °C. The methods share their entropies, whose error can be tenfold too, and isn't in the spread.", "200 °C": {"log10_of_the_rate_per_s": {"ωB97M-V": -15.0, "PBE0-D3(BJ)": -11.8, "r²SCAN-D4": -9.5, "ωB97M(2)": -15.6, "CCSD(T)": -15.8}, "spread_across_methods_in_powers_of_ten": 6.3, "in_ωB97M-V": {"set_by": "the products' parting", "ΔH_kJ_per_mol": 320, "log10_of_the_prefactor_of_exp(−ΔH/RT)_per_s": 20.3}}, "300 °C": {"log10_of_the_rate_per_s": {"ωB97M-V": -8.7, "PBE0-D3(BJ)": -6.1, "r²SCAN-D4": -4.2, "ωB97M(2)": -9.3, "CCSD(T)": -9.4}, "spread_across_methods_in_powers_of_ten": 5.2, "in_ωB97M-V": {"set_by": "the products' parting", "ΔH_kJ_per_mol": 319, "log10_of_the_prefactor_of_exp(−ΔH/RT)_per_s": 20.3}}, "400 °C": {"log10_of_the_rate_per_s": {"ωB97M-V": -4.3, "PBE0-D3(BJ)": -2.1, "r²SCAN-D4": -0.5, "ωB97M(2)": -4.8, "CCSD(T)": -4.9}, "spread_across_methods_in_powers_of_ten": 4.4, "in_ωB97M-V": {"set_by": "the products' parting", "ΔH_kJ_per_mol": 318, "log10_of_the_prefactor_of_exp(−ΔH/RT)_per_s": 20.3}}}, "species": [{"species": "Sn(NMe2)2(OiPr)2", "name": "bis(dimethylamido)diisopropoxotin", "formula": "C10H26N2O2Sn", "spin": "singlet", "starts_relaxed": {"by the learned potential": 48, "by DFT, until clearly higher": 2}, "in_PBE0-D3(BJ)": {"bonds_to_the_centre": [{"ligand": "NMe2", "count": 2, "distances_Å": {"Sn–N": 1.999}, "bond_order": 0.82, "relaxed_force_constant_N_per_m": 290, "ligand's_intrinsic_charge_e": -0.34}, {"ligand": "OiPr", "count": 2, "distances_Å": {"Sn–O": 1.966}, "bond_order": 0.69, "relaxed_force_constant_N_per_m": 303, "ligand's_intrinsic_charge_e": -0.47}], "angles_degrees": {"N–Sn–N": [107], "N–Sn–O": [101, 102, 118, 122], "O–Sn–O": [109]}, "centre's_charge_e": {"intrinsic": 1.61, "Bader": 2.3}, "dipole_moment_D": 0.66, "highest_filled_level_eV": -6.11, "orbital_gap_eV": 5.67, "zero_point_energy_kJ_per_mol": 943.7, "entropy_at_298_K_J_per_mol_K": 651, "strongest_harmonic_infrared_bands_[cm⁻¹,km/mol]": [[996, 307], [1168, 162], [2958, 258], [2964, 143], [3017, 243]], "atoms_Å": "Sn 0.000 0.000 0.000; C 2.926 -0.579 0.220; N 1.772 -0.079 0.923; C 2.089 0.842 1.985; H 3.528 0.218 -0.245; H 3.585 -1.119 0.912; H 2.626 -1.276 -0.565; H 2.624 1.738 1.631; H 2.733 0.353 2.727; H 1.180 1.162 2.496; C -1.076 -1.841 -2.105; N -0.246 -1.757 -0.929; C -0.281 -2.949 -0.117; H -1.026 -0.914 -2.676; H -0.725 -2.656 -2.751; H -2.134 -2.043 -1.872; H -1.291 -3.196 0.246; H 0.373 -2.846 0.751; H 0.076 -3.809 -0.699; C -3.172 0.771 2.725; C -2.516 0.839 1.361; C -3.263 0.008 0.334; O -1.178 0.412 1.519; H -4.193 1.156 2.686; H -3.201 -0.263 3.076; H -2.605 1.361 3.446; H -2.522 1.886 1.024; H -2.827 0.127 -0.662; H -3.232 -1.049 0.609; H -4.308 0.316 0.268; C -0.072 3.397 -0.285; C 0.227 2.571 -1.521; C 1.718 2.482 -1.790; O -0.359 1.287 -1.450; H -1.148 3.455 -0.112; H 0.316 4.412 -0.389; H 0.394 2.954 0.601; H -0.251 3.054 -2.383; H 2.145 3.472 -1.969; H 1.911 1.859 -2.664; H 2.237 2.044 -0.933"}}, {"species": "Sn(NMe2)2(OiPr)", "name": "bis(dimethylamido)(isopropoxo)tin", "formula": "C7H19N2OSn", "spin": "doublet", "⟨S²⟩_in_ωB97M-V": 0.765, "starts_relaxed": {"by the learned potential": 32, "by DFT, until clearly higher": 2}, "in_PBE0-D3(BJ)": {"bonds_to_the_centre": [{"ligand": "NMe2", "count": 2, "distances_Å": {"Sn–N": 2.085}, "bond_order": 0.82, "relaxed_force_constant_N_per_m": 158, "ligand's_intrinsic_charge_e": -0.26}, {"ligand": "OiPr", "count": 1, "distances_Å": {"Sn–O": 1.991}, "bond_order": 0.73, "relaxed_force_constant_N_per_m": 262, "ligand's_intrinsic_charge_e": -0.49}], "angles_degrees": {"N–Sn–N": [102], "N–Sn–O": [101]}, "centre's_charge_e": {"intrinsic": 1.0, "Bader": 1.49}, "centre's_intrinsic_spin_population": 0.35, "dipole_moment_D": 2.22, "highest_filled_level_eV": -5.66, "orbital_gap_eV": 2.46, "zero_point_energy_kJ_per_mol": 682.4, "entropy_at_298_K_J_per_mol_K": 551, "strongest_harmonic_infrared_bands_[cm⁻¹,km/mol]": [[1153, 112], [1445, 106], [2964, 466], [2973, 222], [3014, 132]], "atoms_Å": "Sn 0.000 0.000 0.000; C -2.505 -0.900 1.507; N -1.480 0.111 1.464; C -1.093 0.560 2.777; H -2.811 -1.171 0.496; H -3.385 -0.502 2.030; H -2.206 -1.815 2.042; H -0.739 -0.248 3.434; H -1.954 1.025 3.276; H -0.303 1.311 2.713; C -1.167 -2.274 -1.660; N -1.045 -0.841 -1.586; C -0.955 -0.229 -2.888; H -2.106 -2.544 -2.163; H -1.188 -2.718 -0.662; H -0.352 -2.749 -2.225; H -0.164 -0.669 -3.512; H -1.903 -0.364 -3.427; H -0.766 0.840 -2.793; C -2.115 2.781 -0.910; C -0.793 2.903 -0.172; C -0.134 4.246 -0.414; O 0.112 1.899 -0.588; H -2.822 3.543 -0.572; H -2.563 1.801 -0.735; H -1.960 2.908 -1.984; H -0.999 2.808 0.903; H 0.080 4.371 -1.477; H -0.782 5.064 -0.091; H 0.808 4.311 0.132"}}, {"species": "OiPr", "name": "isopropoxyl radical", "formula": "C3H7O", "smiles": "CC(C)[O]", "spin": "doublet", "⟨S²⟩_in_ωB97M-V": 0.754}], "run_times": ["search over shapes, conformers and spins, with the learned potential OrbMol-v2, 3 runs (11 to 41 atoms): 14 to 647 s each on 4 vCPUs (AMD EPYC).", "PBE0-D3(BJ) relaxations and vibrations, in the DFT code, 2 runs (30 to 41 atoms): 495 to 738 s each on 16 vCPUs (AMD EPYC).", "single points in four functionals, with PBE0's charges and bond orders, in the DFT code, 2 runs (30 to 41 atoms): 136 to 343 s each on 16 vCPUs (AMD EPYC).", "PBE0-D3(BJ) relaxations and vibrations, in the DFT code (11 atoms): 35 s on 4 vCPUs (AMD EPYC).", "single points in four functionals, with PBE0's charges and bond orders, in the DFT code (11 atoms): 49 s on 4 vCPUs (AMD EPYC).", "PBE0 single points without and with spin–orbit coupling, in the DFT code (41 atoms): 36 s on 16 vCPUs (AMD EPYC).", "CCSD(T) in a triple-zeta basis, and MP2 in a quadruple-zeta one, in the DFT code (41 atoms): 309 s on one H100.", "PBE0 single points without and with spin–orbit coupling, in the DFT code (30 atoms): 378 s on 8 vCPUs (AMD EPYC).", "CCSD(T) in a triple-zeta basis, and MP2 in a quadruple-zeta one, in the DFT code (30 atoms): 178 s on one H200.", "PBE0 single points without and with spin–orbit coupling, in the DFT code (11 atoms): 33 s on 4 vCPUs (AMD EPYC).", "CCSD(T) in a triple-zeta basis, and MP2 in a quadruple-zeta one, in the DFT code (11 atoms): 95 s on 8 vCPUs (AMD EPYC).", "PBE0-D3(BJ) single points of the two unrelaxed fragments, in the DFT code (30 atoms): 13 s on 16 vCPUs (AMD EPYC)."]}